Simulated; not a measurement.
{"formula": "Rb2Np(PO4)2", "space_group": "P-3", "property": "relaxed structure and formation energy", "method": {"name": "r²SCAN", "program": "dft", "known_error": "On compounds of Pa to Cm in our tests, with or without rVV10, it missed over 50 measured formation enthalpies by 0.07 to 0.08 eV per atom and 147 volumes by 2.2% on average."}, "notes": ["A learned potential took the relaxation's first steps, and DFT finished it. No distortion of lower symmetry was looked for, except any that an order of spins or orbitals brings, so the crystal may be unstable against one.", "The values with spin–orbit coupling rest on a further run, with no atom moved and the spins started along c. All the others leave it out. With Pa to Cm we haven't tested the coupling's effect on the formation energy against measurement, and it can differ much between functionals and between programs.", "The hull is built from a list of measured and predicted phases of these elements, in the same method. Most of those were relaxed by a learned potential and then loosely by DFT, which in a few left the potential's cell as it was.", "In our tests the cohesive energies of Th to Cm missed by up to 1 eV per atom.", "A label such as O1 counts that element's sites, in the structure's order.", "The formation energy is relative to bcc Rb, α-Np, black P (measured enthalpies usually start from red P or else from white P, which lies higher) and O₂ molecules.", "Our list of phases has no other structure of this formula, so none was compared.", "A partly filled 5f shell has several states in r²SCAN, and a calculation can end in one that is up to 0.1 eV per atom above the lowest, with another gap and another ranking of the magnetic orders.", "The moments on neptunium are the spins alone, without the orbital moment, which opposes the spin and is usually as large or larger. The real moments on neptunium, and their order, may be quite different, or they may vanish.", "Neptunium has no stable isotope, so this crystal is radioactive.", "Its gap is called direct or indirect in the zone of the magnetic cell, which is twice as large as the crystal's primitive cell and folds its bands. r²SCAN puts the filled 5f levels of neptunium too high and the empty ones too low, so the real gap may be much wider than r²SCAN's, as it was by 1.5 to 2 eV in our tests of three dioxides.", "With spin–orbit coupling a gap in r²SCAN is usually too narrow, so it needn't be nearer the real one than the gap without.", "r²SCAN can choose the wrong magnetic order, or give one to a crystal that really has none."], "caution": "Some of these results are doubtful; see the notes after them.", "structure": {"cell": {"a": 5.327, "c": 9.593}, "sites": [["Rb", "2d", "1/3", "2/3", 0.3543], ["Np", "1a", 0, 0, 0], ["P", "2d", "1/3", "2/3", 0.8044], ["O", "2d", "1/3", "2/3", 0.6467], ["O", "6g", 0.0866, 0.3733, 0.8608]], "relaxed_in": "r²SCAN", "before_relaxation": {"source": "a guess, made by putting other elements into another crystal's structure, and relaxing or resizing it with learned potentials", "space_group": "P-3", "cell": {"a": 5.375, "c": 9.475}, "sites": [["Rb", "2d", "1/3", "2/3", 0.3512], ["Np", "1a", 0, 0, 0], ["P", "2d", "1/3", "2/3", 0.8035], ["O", "2d", "1/3", "2/3", 0.6442], ["O", "6g", 0.0969, 0.3728, 0.8603]]}}, "values": {"formation_energy_eV_per_atom": -2.781, "energy_above_hull_meV_per_atom": 0, "cohesive_energy_eV_per_atom": 5.5, "band_gap_eV": 2.0, "gap_is_direct": true, "least_direct_gap_eV": 2.0, "density_g_per_cm3": 4.21, "volume_Å3_per_atom": 18.14, "magnetic_order": "antiferromagnetic", "kind_of_order_is_decided_in_this_method": false, "net_moment_μB_per_formula_unit": 0.0, "formation_energy_with_spin_orbit_eV_per_atom": -2.781, "band_gap_with_spin_orbit_eV": 1.87, "dimensions_of_bonding": 3, "is_polar": false, "nearest_neighbours_Å": {"P–O": 1.51, "Np–O": 2.24, "Rb–O": 2.81}, "neighbours": {"Rb": "7 O (1 at 2.81, 3 at 2.97 and 3 at 3.08 Å)", "Np": "6 O at 2.24 Å [NpO₆ octahedron]", "P": "4 O (1 at 1.51 and 3 at 1.55 Å)", "O1": "1 P at 1.51 Å and 4 Rb (1 at 2.81 and 3 at 3.08 Å)", "O2": "1 P at 1.55 Å, 1 Np at 2.24 Å and 1 Rb at 2.97 Å"}, "shortest_distances_of_other_pairs_Å": {"Rb–P": 3.43}, "lowest_mixture_of_other_formulas": [{"formula": "RbPO3", "space_group": "P2_1/c", "share_of_atoms": 0.769, "formation_energy_eV_per_atom": -2.446, "structure_is_from": "the Materials Project"}, {"formula": "NpO2", "space_group": "Fm-3m", "share_of_atoms": 0.231, "formation_energy_eV_per_atom": -3.689, "structure_is_from": "the Materials Project"}], "energy_above_that_mixture_meV_per_atom": -48}, "notes_on_the_results": {"notes": ["Through its 6 O, Np shares corners with 6 P. Through its 4 O, P shares corners with 3 Np. That count leaves out Rb.", "The relaxed crystal is itself among the listed phases, one built by analogy with a form of Rb₂ZrP₂O₈.", "The magnetic order is undecided, since the states that were compared may fill their orbitals differently."]}, "run_times": {"relaxation_and_ground_state": ["The learned potential PET-OMat, first guess at the structure, which DFT may not use (13 atoms): 9 s on 4 vCPUs (AMD EPYC).", "r²SCAN single point, 5 runs (13 atoms): from 14 s (75 k-points, spin-polarised, light settings) to 37 s (48 k-points, spin-polarised) on 4 vCPUs, summing to 2.0 min.", "r²SCAN single point, 9 runs (spin-polarised): from 18 s (13 atoms, 75 k-points, light settings) to 75 s (26 atoms, 80 k-points) on 16 vCPUs (AMD EPYC), summing to 5.7 min.", "r²SCAN relaxation, 3 runs (spin-polarised): from 84 s (26 atoms, 24 k-points, 6 steps) to 2.2 min (13 atoms, 60 k-points, 10 steps) on 16 vCPUs (AMD EPYC), summing to 5.2 min.", "r²SCAN single point with band energies, 3 runs (26 atoms, spin-polarised): from 27 s (16 k-points, bands at 10 k-points) to 87 s (80 k-points, bands at 68 k-points) on 16 vCPUs (AMD EPYC), summing to 3.1 min.", "r²SCAN+SOC single point with band energies, 2 runs (26 atoms, 16 k-points): 2.8 min (bands at 10 k-points) and 33 min (with a search for the band edges over many further k-points) on 16 vCPUs (AMD EPYC).", "Together these used 13 vCPU-hours."]}}